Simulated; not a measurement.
{"formula": "Fr3MnH5", "space_group": "I4/mcm", "property": "electric field gradients and quadrupole couplings", "method": {"name": "r²SCAN+rVV10", "program": "dft", "known_error": "In our tests on 74 crystals, none a known magnet or with a U, 83 quadrupole couplings lay typically 10% from the measured ones, but small ones can be far off, and in four salts with nearly degenerate d orbitals Fe's Mössbauer splittings were mostly 1.6 to 3 times too large."}, "notes": ["The gradients are for atoms at rest. Vzz is the tensor's principal value of largest size. A coupling is the size of eQVzz/h, for the isotope's tabulated quadrupole moment Q (Stone, IAEA, INDC(NDS)-0833, 2021). A site's number counts its element's sites in the structure's order.", "We haven't compared a gradient at Fr1 and Fr2 with measurement, so the known error doesn't cover it.", "The gradients are those of the magnetic state, whose order, uneven filling of the orbitals or slight distortion can give a site a gradient or an asymmetry that the structure's symmetry forbids. Where it makes a site's atoms differ, the largest is given. An NQR line leaves out the hyperfine field of that order, which would split it.", "Our tests had no ²H.", "The values leave out spin–orbit coupling.", "The remaining notes are on the crystal's structure and ground state.", "Nearly all the compounds of Fr from which the hull is built are copies of like elements' compounds, so a missing competing phase is likelier than usual.", "Without a U, the gap in r²SCAN+rVV10 of a compound with moments on an open d shell can be several times too narrow.", "r²SCAN+rVV10 can choose the wrong magnetic order, or give one to a crystal that really has none."], "values": {"sites": {"Fr1": {"Vzz_1e21_V_per_m2": -7.66, "asymmetry": 0.06}, "Fr2": {"Vzz_1e21_V_per_m2": -13.1, "asymmetry": 0.02}, "Mn": {"Vzz_1e21_V_per_m2": -0.71, "asymmetry": 0.01, "Vzz_axis": "along c", "isotope": "55Mn", "quadrupole_coupling_size_MHz": 5.63, "highest_NQR_line_MHz": 1.69}, "H1": {"Vzz_1e21_V_per_m2": -0.018, "asymmetry": 0.0, "isotope": "2H", "quadrupole_coupling_size_MHz": 0.0012, "highest_NQR_line_MHz": 0.0009}, "H2": {"Vzz_1e21_V_per_m2": 0.61, "asymmetry": 0.02, "isotope": "2H", "quadrupole_coupling_size_MHz": 0.042, "highest_NQR_line_MHz": 0.032}}}, "structure": {"cell": {"a": 8.357, "c": 12.608}, "sites": [["Fr", "4a", 0, 0, 0.25], ["Fr", "8h", 0.181, 0.681, 0], ["Mn", "4b", 0, 0.5, 0.25], ["H", "4c", 0, 0, 0], ["H", "16l", 0.1206, 0.6206, 0.333]], "relaxed_in": "r²SCAN+rVV10", "starting_structure": "a guess, made by putting other elements into another crystal's structure, with its cell estimated from like compounds, by learned potentials and a fit to DFT's volumes"}, "ground_state": {"method": "r²SCAN+rVV10", "program": "dft", "energy_above_hull_meV_per_atom": 0, "magnetic_order": "antiferromagnetic"}, "notes_on_the_results": {"notes": ["By Löwdin's projections, Mn's d orbitals hold 5.32 electrons, and dxy + dx²−y² − (dxz + dyz)/2 − dz² is −0.01, with z along the axis of Vzz. These counts move charge from anions to cations, so they compare only between sites with like neighbours, and to about 0.03 electron. A positive imbalance makes Vzz more positive, but uneven p orbitals, which aren't counted, often outweigh it."]}, "run_times": {"this_property": ["r²SCAN+rVV10 single point with electric field gradients (36 atoms, 64 k-points, spin-polarised): 2.8 min on 16 vCPUs (Intel Xeon).", "r²SCAN+rVV10 single point (36 atoms, 64 k-points, spin-polarised): 69 s on 16 vCPUs (AMD EPYC).", "Together these used 62 vCPU-minutes."]}}